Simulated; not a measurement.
{"formula": "PbMoCl6", "space_group": "C2/c", "property": "Bader charges", "method": {"name": "r²SCAN+U+rVV10 (U = 2.7 eV on Mo), with Bader's analysis of the density", "program": "our DFT code", "known_error": "In our tests on over 100 crystals, our DFT code's and VASP's mean charges of an element differed by 0.01 e in the median, and by about 0.3 e at most, in perchlorates, where our DFT code's match a calculation with all the electrons."}, "notes": ["Sites are numbered by element in the order of the structure's list, and are given only where an element's atoms differ by 0.05 e or more.", "A Bader charge is not an oxidation state: in a salt it's usually smaller, and in an alloy it also counts how the atoms share the space.", "Our own script averages the atoms' charges, and gives any maximum of the density on a bond between two like atoms of a non-metal or metalloid to those atoms.", "The values leave out spin–orbit coupling.", "The remaining notes are on the crystal's structure and ground state.", "r²SCAN+U+rVV10 can choose the wrong magnetic order, or give one to a crystal that really has none."], "caution": "The crystal's structure or ground state is in some doubt; see the notes after the results.", "values": {"mean_charges_e": {"Pb": 1.39, "Mo": 1.99, "Cl": -0.56}, "charges_of_unlike_sites_e": {"Cl1": -0.53, "Cl2": -0.56, "Cl3": -0.6}, "mean_basin_volumes_Å3": {"Pb": 23.1, "Mo": 12.2, "Cl": 28.3}}, "structure": {"cell": {"a": 9.847, "b": 8.295, "c": 10.033, "beta": 88.84}, "sites": [["Pb", "4e", 0, 0.0242, 0.25], ["Mo", "4c", 0.25, 0.25, 0], ["Cl", "8f", 0.0351, 0.3276, 0.0877], ["Cl", "8f", 0.1719, 0.2824, 0.7787], ["Cl", "8f", 0.1767, 0.0301, 0.5016]], "relaxed_in": "r²SCAN+U+rVV10 (U = 2.7 eV on Mo)", "starting_structure": "a calculated one from the Alexandria database"}, "ground_state": {"method": "r²SCAN+U+rVV10", "program": "our DFT code", "energy_above_hull_meV_per_atom": 1, "magnetic_order": "antiferromagnetic"}, "notes_on_the_results": {"notes": ["The remaining notes are on the crystal's structure and ground state.", "The crystal's relaxation moved far from the starting structure.", "The gap in r²SCAN+U+rVV10 may be too narrow, but a U on Mo or W can also open a gap in a crystal that is really a metal."]}, "run_times": {"this_property": ["Our DFT code, r²SCAN+U+rVV10 single point with Bader charges (16 atoms, 100 k-points, spin-polarised): 71 s on 16 vCPUs (Intel Xeon)."]}}